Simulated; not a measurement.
{"formula": "Ce2Pd21Si6", "space_group": "Fm-3m", "property": "orbital make-up of the electronic states", "method": {"name": "r²SCAN, with Löwdin's projections of the states", "program": "our DFT code", "known_error": "In our tests on 61 crystals, our DFT code and VASP agreed within 0.05 eV on a centre and 1 point on a share nine times in ten, but another choice of orbitals often changes a share by 10 to 60% of itself, and typically moves a centre by 0.1 eV, or by 0.3 for an early metal's d and 0.7 for a metal's p."}, "notes": ["Our DFT code projects the states on free atoms' orbitals, made orthogonal by Löwdin's method, and our own script averages over energy, so counts and shares are approximate.", "A shell's centre is the mean energy of the middle 80% of its filled states, over all its element's atoms, and its marks are the means around their 10% and 90% points. Its count includes its share of the bonds, so a formally empty shell has one too.", "Energies are from the Fermi level, and states are counted down to −12 eV, or −17 for Ce 5d and Si 3p. A shell may have gaps between its marks, so its centre is a mean and needn't be a level. Weight in a distant band can pull a mark far out, and the centre too.", "Densities of states are of both spins, and are converged to about 5%, except beside narrow peaks and in dips. Those at the Fermi level are averaged over about 0.1 eV, so beside a steep edge they take in its tail.", "The rest of the states lies in shells that aren't named, such as most elements' outer s, or in no orbital, as between the atoms. Most metals' empty p shells aren't projected on, so their neighbours' counts and shares take in part of that weight.", "The d shell of Ce is wide enough to take in part of the neighbours' states, so its weight in the filled states and at the Fermi level can be too high.", "These states are calculated without spin–orbit coupling, which would split Ce 4f.", "The remaining notes are on the crystal's structure and ground state.", "r²SCAN leaves the 4f electron of trivalent Ce at the Fermi level, which can make an insulator a metal. A partly filled 4f shell has several states in r²SCAN, and a calculation can end in one that is up to 0.1 eV per atom above the lowest.", "r²SCAN can give a metal moments that are too large, or that the real one lacks, and can choose the wrong order."], "caution": "The crystal's structure or ground state is in some doubt; see the notes after the results.", "structure": {"cell": {"a": 12.198}, "sites": [["Ce", "8c", 0.25, 0.25, 0.25], ["Pd", "4a", 0, 0, 0], ["Pd", "32f", 0.3851, 0.3851, 0.3851], ["Pd", "48h", 0, 0.1727, 0.1727], ["Si", "24e", 0.2631, 0, 0]], "relaxed_in": "r²SCAN", "starting_structure": "a calculated one from the Materials Project"}, "values": {"filled_shells": {"Ce 5d": {"electrons_per_atom": 2.0, "centre_eV": -3.06, "lower_mark_eV": -5.1, "upper_mark_eV": -0.7}, "Ce 4f": {"electrons_per_atom": 1.2, "centre_eV": -0.56, "lower_mark_eV": -3.1, "upper_mark_eV": -0.1}, "Pd 4d": {"electrons_per_atom": 9.3, "centre_eV": -3.15, "lower_mark_eV": -5.2, "upper_mark_eV": -1.3}, "Si 3p": {"electrons_per_atom": 2.8, "centre_eV": -4.39, "lower_mark_eV": -6.3, "upper_mark_eV": -0.7}}, "states_at_the_fermi_level_per_eV_per_atom": 0.56, "mean_states_per_eV_per_atom_in_ranges_from_the_fermi_level": {"−1.5 to 0 eV": 0.83, "−0.3 to 0 eV": 0.54, "0 to 0.3 eV": 0.33, "0 to 1.5 eV": 0.6}, "shares_at_the_fermi_level_percent": {"Pd 4d": 35, "Ce 4f": 25, "Si 3p": 19, "Ce 5d": 4, "the rest": 17}, "states_at_the_fermi_level_per_eV_per_atom_of_its_element": {"Ce 5d": 0.34, "Ce 4f": 2.07, "Pd 4d": 0.27, "Si 3p": 0.51}}, "ground_state": {"method": "r²SCAN", "program": "our DFT code", "energy_above_hull_meV_per_atom": 0, "magnetic_order": "ferromagnetic", "kind_of_order_is_decided_in_this_method": false}, "notes_on_the_results": {"notes": ["Within 1.5 eV of the Fermi level the density of states, per eV and atom and averaged over about 0.1 eV, is highest (2.54) at the upper end of that range. Within 1.5 eV of the Fermi level it is lowest (0.14) at +1.15 eV.", "The remaining notes are on the crystal's structure and ground state.", "The magnetic order is undecided, since the lowest states are too close to rank with confidence."]}, "run_times": {"this_property": ["Our DFT code, r²SCAN single point with density of states (29 atoms, 5×5×5 k-mesh, 10×10×10 k-mesh for the density of states, spin-polarised): 4.0 min on 16 vCPUs (Intel Xeon)."]}}